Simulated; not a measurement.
{"formula": "Ca3ZnGa2", "space_group": "Cmmm", "property": "optical response and colour of a metal", "method": {"name": "r²SCAN", "program": "dft", "known_error": "In our tests on 21 metals, its reflectance near 633 nm missed the measured one by 4 percentage points in the median, but by 19 to 28 in copper, TiN and AuAl₂, and in an earlier test by 38 in VN."}, "notes": ["The spectrum is that of independent particles, without local fields or spin–orbit coupling. The free electrons' damping isn't calculated, but taken as 0.1 eV. The transitions between bands are smeared by 0.1 eV, and their lifetimes, which would smooth peaks and dips, are left out.", "A reflectance is a flat surface's at normal incidence, and the colour is that of its mirror reflection in daylight. They and ε are means over polarisations. The film is free-standing and has that mean ε, and the sunlight is AM1.5G. The sphere is far smaller than the wavelength, and a value for a range is a mean over photon energy.", "The lowest plasmon is taken as the first energy at which ε₁ rises through zero with an ε₂ under 2, or under 5 if that zero is sharp. The strongest peak of energy loss can lie far higher. Over 8 eV ε₁ often grazes zero, so the plasmon can be many eV wide, and another zero could have counted. Its energy hasn't been tested against measurement."], "values": {"unscreened_plasma_energy_of_free_electrons_eV": 6.1, "least_unscreened_plasma_energy_over_polarisations_eV": 5.97, "polarisation_of_plasmon_and_onset": "none, as they are those of the mean ε", "lowest_plasmon_eV": 11.48, "interband_onset_eV": null, "reflectance_percent": {"450 nm": 56, "550 nm": 60, "633 nm": 64, "650 nm": 65}, "permittivity_at_633_nm": {"ε1": -8.7, "ε2": 12}, "interband_ε2": {"0.5 eV": 21, "0.75 eV": 11, "1 eV": 8.1, "1.25 eV": 11, "1.5 eV": 15, "2 eV": 11, "3 eV": 7.5, "5 eV": 4.3}, "plasmonic_quality_−ε1/ε2_at_633_nm": 0.76, "colour_CIELAB": {"L*": 82, "a*": 3, "b*": 4, "C*": 5}, "sunlight_absorbed_by_an_opaque_piece_percent": 32, "daylight_through_a_10_nm_film_percent": 37, "width_of_hyperbolic_range_eV": 0.0, "absorption_of_a_small_sphere_in_water_um2_per_um3": {"400 to 700 nm": 27, "700 to 1350 nm": 6.4}, "mean_interband_ε2_from_800_to_2500_nm": 12}, "structure": {"cell": {"a": 5.181, "b": 15.55, "c": 3.622}, "sites": [["Ca", "2a", 0, 0, 0], ["Ca", "4i", 0, 0.333, 0], ["Zn", "2c", 0.5, 0, 0.5], ["Ga", "4j", 0, 0.1656, 0.5]], "relaxed_in": "r²SCAN", "starting_structure": "a calculated one from the Alexandria database"}, "ground_state": {"method": "r²SCAN", "program": "dft", "energy_above_hull_meV_per_atom": 52, "magnetic_order": "none"}, "notes_on_the_results": {"notes": ["The free electrons' plasma energy is 6.10 eV (6.1 along a, 6.0 along b and 6.2 along c). With the transitions between bands, the lowest plasmon lies at 11.48 eV, where the mean ε₁ rises through zero and ε₂, with the free electrons' part, is 0.32.", "Up to 8 eV, the mean ε₂ of the transitions between bands has a local peak of 15 at 1.6 eV. It is already over 1 at 0.3 eV, the lowest energy that is looked at, so no onset is given. A clear window, in which it stays under 1 just above the plasmon, is looked for only where the plasmon lies under 5 eV.", "At 633 nm, depending on the polarisation, it reflects 64% along a, 63% along b and 66% along c, a contrast of 3 points.", "The absorption of a small sphere of it in water has no strong, clear peak between 0.5 and 5 eV, but rises to 97 μm² per μm³ by 5 eV. The sphere's plasmon needs ε₁ near −3.5 and a small ε₂."]}, "run_times": {"this_property": ["r²SCAN single point with independent-particle optics (6 atoms, 384 k-points, 192-point k-mesh for the optics, 93 bands, k·p interpolation between the k-points): 98 s on 4 vCPUs (Intel Xeon)."]}}